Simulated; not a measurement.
{"material": "Fd-3m C(111) on monolayer WSe₂", "what": "A dielectric film's permittivity, and the inverse capacitance of its ideal interface, calculated in r²SCAN+rVV10", "check_against_measurements": "The interface capacitance from this method failed its check against measurements, so it is only an ideal, abrupt interface's and shouldn't be taken for a real device's. On six measured capacitors it did worse than guessing, being about 60 m²/F too low for two of amorphous Al₂O₃, for which sapphire stood in, and from 7 too low to 9 too high for the others. The permittivities were far better than guessing, but also missed the bars that were set beforehand: the static one through a few crystals with soft modes, and the electronic one narrowly.", "cell": {"method": "Both lattices are from r²SCAN+rVV10 in VASP, and the channel is strained to fit the film. This is the pair's smallest fit, whose faces needn't be those that would grow. The learned potential PET-MAD, with D3's dispersion, relaxed 32 placings and chose the endings and how the two lie, on a thicker channel that was then cut to one layer. r²SCAN+rVV10 in our DFT code then relaxed the stack to 0.01 eV/Å, within any symmetry that it nearly had, and with the channel's furthest plane of atoms held where that potential left it. The DFT runs have no spin. It wasn't searched for unstable modes, and nothing tests whether the two would react.", "film": {"bulk_lattice_lengths_A": [3.559, 3.559, 3.559], "atoms": 161, "thickness_between_outer_atoms_A": 22.1, "plane_at_the_interface_before_relaxing": "7 C"}, "channel": {"bulk_lattice_lengths_A": [3.299, 3.299, 13.083], "atoms": 12, "thickness_between_outer_atoms_A": 3.3, "plane_at_the_interface_before_relaxing": "4 Se", "strain_in_the_plane": "+0.9% and +0.9%"}, "shortest_distance_across": "2.55 Å, from the channel's Se to the film's C"}, "warnings": ["Hydrogen closes the film's outer face.", "The film meets the channel with a bare cut of its crystal, whose atoms lack neighbours. A real, passivated face may lie further off, and each Å of vacuum adds 11.3 m²/F."], "with_frozen_ions": {"method": "r²SCAN+rVV10, with electrons and then holes drawn in by a charged sheet over the film. The ions are frozen.", "program": "our DFT code", "no_value": "The gate changed the filling of the film's own levels by more than our limit, which is 2% of the added carriers, with both electrons and holes. That says nothing of a real stack's leakage, since this functional's gaps are too narrow and the levels may belong to the film's cut faces."}, "bulk_crystal": {"method": "The dielectric response of the film's bulk crystal in r²SCAN+rVV10, along the film's normal, at 0 K and in a fixed cell", "program": "our DFT code", "known_error": "Against measurements, the electronic value was 5% too high on average (41 crystals). The static one was a median of 5% off (43), but up to 60% too high where a mode is soft, and over three times too high in rutile.", "pressure_at_this_lattice_GPa": -0.5, "static_permittivity": 5.79, "electronic_permittivity": 5.79}, "structure": {"about": "As relaxed above. The first 161 atoms are the film's.", "cell_in_the_plane_A": [[-1.258, 6.538], [-5.033, -4.359]], "symbols": "C C C C C C C C C C C C C C C C C C C C C C H C C C C C C C C C C C C C C C C C C C C C C H C C C C C C C C C C C C C C C C C C C C C C H C C C C C C C C C C C C C C C C C C C C C C H C C C C C C C C C C C C C C C C C C C C C C H C C C C C C C C C C C C C C C C C C C C C C H C C C C C C C C C C C C C C C C C C C C C C H Se W Se Se W Se Se W Se Se W Se", "positions_A": "-3.77 -2.18 32.71; -2.51 -1.45 32.23; -2.51 -1.45 30.68; -3.77 -0.72 30.17; -3.77 -0.72 28.63; -3.77 -2.18 28.11; -3.77 -2.18 26.57; -2.51 -1.45 26.06; -2.51 -1.45 24.52; -3.77 -0.72 24.01; -3.77 -0.72 22.47; -3.77 -2.18 21.95; -3.77 -2.18 20.41; -2.51 -1.45 19.90; -2.51 -1.45 18.36; -3.77 -0.72 17.84; -3.77 -0.72 16.30; -3.77 -2.18 15.79; -3.78 -2.18 14.24; -2.51 -1.45 13.74; -2.51 -1.45 12.11; -3.77 -0.73 11.75; -3.77 -2.18 33.82; -5.03 0.00 32.71; -3.77 0.73 32.23; -3.77 0.73 30.68; -5.03 1.45 30.17; -5.03 1.45 28.63; -5.03 0.00 28.11; -5.03 0.00 26.57; -3.77 0.73 26.06; -3.77 0.73 24.52; -5.03 1.45 24.01; -5.03 1.45 22.47; -5.03 0.00 21.95; -5.03 0.00 20.41; -3.77 0.73 19.90; -3.77 0.73 18.36; -5.03 1.45 17.85; -5.03 1.45 16.30; -5.03 0.00 15.79; -5.03 0.00 14.24; -3.77 0.74 13.75; -3.78 0.73 12.14; -5.03 1.45 11.75; -5.03 0.00 33.82; -2.51 0.00 32.71; -1.26 0.73 32.23; -1.26 0.73 30.68; -2.51 1.45 30.17; -2.51 1.45 28.63; -2.51 0.00 28.11; -2.51 0.00 26.57; -1.26 0.73 26.06; -1.26 0.73 24.52; -2.51 1.45 24.01; -2.51 1.45 22.47; -2.51 0.00 21.95; -2.51 0.00 20.41; -1.26 0.73 19.90; -1.26 0.73 18.36; -2.51 1.45 17.84; -2.51 1.46 16.30; -2.51 0.00 15.79; -2.51 0.00 14.24; -1.25 0.73 13.75; -1.25 0.72 12.10; -2.51 1.45 11.77; -2.51 0.00 33.82; -3.77 2.18 32.71; -2.51 2.91 32.23; -2.51 2.91 30.68; -3.77 3.63 30.17; -3.77 3.63 28.63; -3.77 2.18 28.11; -3.77 2.18 26.57; -2.51 2.91 26.06; -2.51 2.91 24.52; -3.77 3.63 24.01; -3.77 3.63 22.47; -3.77 2.18 21.95; -3.77 2.18 20.41; -2.51 2.91 19.90; -2.51 2.91 18.36; -3.77 3.63 17.84; -3.77 3.63 16.30; -3.77 2.18 15.79; -3.78 2.18 14.24; -2.52 2.90 13.75; -2.52 2.91 12.10; -3.78 3.64 11.75; -3.77 2.18 33.82; -5.03 -4.36 32.71; -5.03 2.91 32.23; -5.03 2.91 30.68; -5.03 -2.90 30.17; -5.03 -2.90 28.63; 0.00 0.00 28.11; 0.00 0.00 26.57; -5.03 2.91 26.06; -5.03 2.91 24.52; -5.03 -2.90 24.01; -5.03 -2.90 22.47; 0.00 0.00 21.95; 0.00 0.00 20.41; -5.03 2.91 19.90; -5.03 2.91 18.36; -5.03 -2.90 17.84; -5.03 -2.90 16.30; 0.00 0.00 15.79; -1.26 6.54 14.24; -5.04 2.90 13.75; -5.03 2.90 12.14; -5.03 -2.90 11.77; -6.29 2.18 33.82; -1.26 2.18 32.71; -5.03 -1.45 32.23; -5.03 -1.45 30.68; -1.26 3.63 30.17; -1.26 3.63 28.63; -1.26 2.18 28.11; -1.26 2.18 26.57; -5.03 -1.45 26.06; -5.03 -1.45 24.52; -1.26 3.63 24.01; -1.26 3.63 22.47; -1.26 2.18 21.95; -1.26 2.18 20.41; -5.03 -1.45 19.90; -5.03 -1.45 18.36; -1.26 3.63 17.84; -1.26 3.63 16.30; -1.26 2.18 15.79; -1.26 2.18 14.24; -5.03 -1.45 13.75; -5.03 -1.44 12.10; -1.26 3.64 11.77; -1.26 2.18 33.82; -2.51 4.36 32.71; -1.26 5.09 32.23; -1.26 5.09 30.68; -1.26 -0.72 30.17; -1.26 -0.72 28.63; -2.51 4.36 28.11; -2.51 4.36 26.57; -1.26 5.09 26.06; -1.26 5.09 24.52; -1.26 -0.72 24.01; -1.26 -0.72 22.47; -2.51 4.36 21.95; -2.51 4.36 20.41; -1.26 5.09 19.90; -1.26 5.09 18.36; -1.26 -0.73 17.84; -1.26 -0.73 16.30; -2.52 4.36 15.79; -2.51 4.36 14.24; -1.25 5.08 13.75; -1.25 5.09 12.14; -1.26 -0.73 11.75; -2.51 4.36 33.82; -3.14 1.82 6.00; -1.26 2.18 7.68; -3.16 1.83 9.33; -5.03 -3.63 6.00; -4.42 3.28 7.65; -5.03 -3.65 9.33; -2.51 -1.45 6.00; -1.88 5.43 7.65; -2.51 -1.45 9.29; -5.66 -0.36 6.00; -3.76 0.01 7.65; -5.64 -0.35 9.33"}, "run_times": ["structure search with the learned potential PET-MAD and D3 (185 atoms): 701 s on 16 vCPUs (AMD EPYC).", "r²SCAN+rVV10 relaxation of the stack in our DFT code (173 atoms): 195 s on 16 vCPUs (AMD EPYC).", "r²SCAN+rVV10 gating of the stack in our DFT code, with no result, 2 runs: 315 to 411 s each on 16 vCPUs (AMD EPYC).", "r²SCAN+rVV10 dielectric response of the bulk crystal in our DFT code (2 atoms): 11 s on 16 vCPUs (AMD EPYC)."]}